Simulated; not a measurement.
{"series": "F, at the vacancy that O203 leaves in a stack of SiO₂ on Si(001) (model 3), and in stacks of the same bonding, by the channel's share of Ge", "what_changes": "the channel's share of Ge", "about": "These values are gathered from the members' own records, and the series may have further members that aren't given here. A pair of members is compared in the methods that have both. The methods disagree on it if two put it in opposite orders, each by more than any stated margin, and it's otherwise too close to tell if one is within that margin. Signs are counted likewise. A percentage is null where the mean size is within the margin. Agreement between methods doesn't show that they're right.", "quantities": [{"quantity": "the binding energy against the free atoms or radicals, in eV, with the Fermi level at mid-gap in the material that each member names", "methods_and_checks": [{"for": ["0%: a vacancy of O, with Si"], "about": "Plane-wave PAW DFT, with waves that fade out about a cutoff of 510 eV and end at 561, the one k-point (¼, ¼, ¼) and 0.01 eV of Gaussian smearing. The meta-GGA r²SCAN and the screened hybrid HSE06 each relaxed all the atoms, at a fixed lattice. The learned potential PET-MAD proposed the forms. Each defect is in its lowest held charge, and a group such as OH is whole unless a note says otherwise. A layer's band edges are calculated apart, in the same functional on a k-mesh, and lined up by the potential at its inner atoms. They are the bulk material's, and lack a thin layer's confinement, though a monolayer's are those of the lone sheet. A crystal's have r²SCAN's shift from spin–orbit coupling, which nothing else has, and a glass's lie in the tails of its bands. Against 10 measured activation energies of H₂'s reaction with dangling bonds and of the H's loss, with zero-point terms, HSE06 was 0.35 eV off on average (16% of their size). That missed our marks, but beat predicting no change between like cases. The others' mean misses were: HISS 0.36 eV (17%), r²SCAN 0.39 eV (18%). At the Si and Ge of a channel, its barriers counted from H₂ in the gas were on average 0.33 eV too low (21%), and its energies to free an H atom 0.48 eV too high (18%). Some of the measured barriers count from H₂ dissolved in the oxide, which could move that first error by 0.1 eV (6%) either way. Those are all in Si, SiGe, SiC or SiO₂, and no other material's, passivant's or step's energy was checked. r²SCAN's anharmonic X–H stretches were on average 2.6% from 12 measured ones, some of them on free surfaces. That failed our check, as it did no better between like cases than predicting no change. Against 10 measured levels of dangling bonds at Si and SiC under SiO₂, HSE06 was 0.58 eV off on average (28% of the gap). That failed our check, as it did no better between like cases than predicting no change. On Si its +1/0 levels were on average 0.31 eV too low (28%), and its 0/−1 levels 0.13 eV too high (12%). On SiC those of a C adatom over a second-layer C, which may not be the measured centre, were 2.01 eV too high (62%). Against 46 measured levels of main-group defects in bulk crystals, placed in the middle of such stacks' channels, HSE06 gave a value for 43, and was 0.13 eV off on average (7% of the gap). That missed our marks, but beat predicting no change between like cases. Against 24 measured levels of transition metals placed likewise, HSE06 was 0.18 eV off on average (13% of the gap). That passed our check. Against 9 measured levels in insulators, which are less surely assigned, HSE06 gave a value for 7, and was 0.54 eV off on average (8% of the insulator's calculated gap), mostly too low. That missed our marks, but beat predicting no change between like cases. Against 36 measured valence offsets at insulators, HSE06 was 0.73 eV off on average (36% of their size), mostly too low. That missed our marks, but beat predicting no change between like cases. HSE06's isotropic hyperfine couplings were a median of 22% from 9 measured ones. That missed our marks, but beat predicting no change between like cases. For SiO₂ on Si(001) (model 3), the HSE06 barrier for holes from Si into amorphous SiO₂, as a mean over its interfaces, is 0.69 eV (15%) under the median of 4 laboratories' measurements. For SiO₂ on Si(001) (model 3), the HSE06 barrier for electrons from the valence edge of Si into amorphous SiO₂, as a mean over its interfaces, is 0.55 eV (13%) under the median of 2 laboratories' measurements. On SiO₂ on Si(001) (model 3): The disorder of so small a cell leaves a built-in field of about 0.5 V/nm in the film, in HSE06, which shifts its levels with depth."}, {"for": ["25%: a vacancy of O, with Si₀.₇₅Ge₀.₂₅"], "about": "Plane-wave PAW DFT, with waves that fade out about a cutoff of 510 eV and end at 561, the one k-point (¼, ¼, ¼) and 0.01 eV of Gaussian smearing. The meta-GGA r²SCAN and the screened hybrid HSE06 each relaxed all the atoms, at a fixed lattice. The learned potential PET-MAD proposed the forms. Each defect is in its lowest held charge, and a group such as OH is whole unless a note says otherwise. A layer's band edges are calculated apart, in the same functional on a k-mesh, and lined up by the potential at its inner atoms. They are the bulk material's, and lack a thin layer's confinement, though a monolayer's are those of the lone sheet. A crystal's have r²SCAN's shift from spin–orbit coupling, which nothing else has, and a glass's lie in the tails of its bands. Against 10 measured activation energies of H₂'s reaction with dangling bonds and of the H's loss, with zero-point terms, HSE06 was 0.35 eV off on average (16% of their size). That missed our marks, but beat predicting no change between like cases. The others' mean misses were: HISS 0.36 eV (17%), r²SCAN 0.39 eV (18%). At the Si and Ge of a channel, its barriers counted from H₂ in the gas were on average 0.33 eV too low (21%), and its energies to free an H atom 0.48 eV too high (18%). Some of the measured barriers count from H₂ dissolved in the oxide, which could move that first error by 0.1 eV (6%) either way. Those are all in Si, SiGe, SiC or SiO₂, and no other material's, passivant's or step's energy was checked. r²SCAN's anharmonic X–H stretches were on average 2.6% from 12 measured ones, some of them on free surfaces. That failed our check, as it did no better between like cases than predicting no change. Against 10 measured levels of dangling bonds at Si and SiC under SiO₂, HSE06 was 0.58 eV off on average (28% of the gap). That failed our check, as it did no better between like cases than predicting no change. On Si its +1/0 levels were on average 0.31 eV too low (28%), and its 0/−1 levels 0.13 eV too high (12%). On SiC those of a C adatom over a second-layer C, which may not be the measured centre, were 2.01 eV too high (62%). Against 46 measured levels of main-group defects in bulk crystals, placed in the middle of such stacks' channels, HSE06 gave a value for 43, and was 0.13 eV off on average (7% of the gap). That missed our marks, but beat predicting no change between like cases. Against 24 measured levels of transition metals placed likewise, HSE06 was 0.18 eV off on average (13% of the gap). That passed our check. Against 9 measured levels in insulators, which are less surely assigned, HSE06 gave a value for 7, and was 0.54 eV off on average (8% of the insulator's calculated gap), mostly too low. That missed our marks, but beat predicting no change between like cases. Against 36 measured valence offsets at insulators, HSE06 was 0.73 eV off on average (36% of their size), mostly too low. That missed our marks, but beat predicting no change between like cases. HSE06's isotropic hyperfine couplings were a median of 22% from 9 measured ones. That missed our marks, but beat predicting no change between like cases. On SiO₂ on strained Si₀.₇₅Ge₀.₂₅(001): The disorder of so small a cell leaves a built-in field of about 0.5 V/nm in the film, in HSE06, which shifts its levels with depth. The alloy's order has two planes of pure Si and two of half Ge in turn, which a trend with depth will follow. The three planes beside interface 2 have no Ge."}], "members": [{"member": "0%: a vacancy of O, with Si", "note": "In HSE06's charge 0 the passivant has left the defect's own atoms, and bonds to Si125. In HSE06's charge −1 the passivant has left the defect's own atoms, and bonds to Si125. With the passivant: In HSE06's charge 0 and −1 the defect's rebonding has left Si103 short of a bond, about 4 Å away and 0.9 Å into the Si from interface 1, Si(001) under SiO₂. In charge 0 an unpaired electron is centred there. A carrier on such an atom counts as staying at the defect, but the place given and the model of the images don't follow it there. ", "HSE06": 4.44, "HISS": 4.63, "r²SCAN": 4.75}, {"member": "25%: a vacancy of O, with Si₀.₇₅Ge₀.₂₅", "note": "At mid-gap HSE06 has the charge 0 when bare, and +1 with the passivant.", "HSE06": 4.1, "HISS": 4.36, "r²SCAN": 4.33}], "agreement": {"margin": 0.05, "all methods": {"on_each_member's_sign": {"agree": 2, "disagree": 0}, "on_each_pair's_order": {"agree": 1, "disagree": 0}}, "HISS against HSE06": {"on_each_member's_sign": {"agree": 2, "disagree": 0}, "on_each_pair's_order": {"agree": 1, "disagree": 0}, "mean_difference": 0.225, "mean_absolute_difference_as_percent_of_the_mean_size": 5.3, "mean_absolute_difference_in_changes_between_members_as_percent_of_their_mean_size": 20.6}, "r²SCAN against HSE06": {"on_each_member's_sign": {"agree": 2, "disagree": 0}, "on_each_pair's_order": {"agree": 1, "disagree": 0}, "mean_difference": 0.27, "mean_absolute_difference_as_percent_of_the_mean_size": 6.3, "mean_absolute_difference_in_changes_between_members_as_percent_of_their_mean_size": 23.5}}}, {"quantity": "the energy that passivation takes up, in eV, with atoms exchanged with their elements and the Fermi level at mid-gap in the material that each member names", "methods_and_checks": [{"for": ["0%: a vacancy of O, with Si"], "about": "Plane-wave PAW DFT, with waves that fade out about a cutoff of 510 eV and end at 561, the one k-point (¼, ¼, ¼) and 0.01 eV of Gaussian smearing. The meta-GGA r²SCAN and the screened hybrid HSE06 each relaxed all the atoms, at a fixed lattice. The learned potential PET-MAD proposed the forms. Each defect is in its lowest held charge, and a group such as OH is whole unless a note says otherwise. A layer's band edges are calculated apart, in the same functional on a k-mesh, and lined up by the potential at its inner atoms. They are the bulk material's, and lack a thin layer's confinement, though a monolayer's are those of the lone sheet. A crystal's have r²SCAN's shift from spin–orbit coupling, which nothing else has, and a glass's lie in the tails of its bands. Against 10 measured activation energies of H₂'s reaction with dangling bonds and of the H's loss, with zero-point terms, HSE06 was 0.35 eV off on average (16% of their size). That missed our marks, but beat predicting no change between like cases. The others' mean misses were: HISS 0.36 eV (17%), r²SCAN 0.39 eV (18%). At the Si and Ge of a channel, its barriers counted from H₂ in the gas were on average 0.33 eV too low (21%), and its energies to free an H atom 0.48 eV too high (18%). Some of the measured barriers count from H₂ dissolved in the oxide, which could move that first error by 0.1 eV (6%) either way. Those are all in Si, SiGe, SiC or SiO₂, and no other material's, passivant's or step's energy was checked. r²SCAN's anharmonic X–H stretches were on average 2.6% from 12 measured ones, some of them on free surfaces. That failed our check, as it did no better between like cases than predicting no change. Against 10 measured levels of dangling bonds at Si and SiC under SiO₂, HSE06 was 0.58 eV off on average (28% of the gap). That failed our check, as it did no better between like cases than predicting no change. On Si its +1/0 levels were on average 0.31 eV too low (28%), and its 0/−1 levels 0.13 eV too high (12%). On SiC those of a C adatom over a second-layer C, which may not be the measured centre, were 2.01 eV too high (62%). Against 46 measured levels of main-group defects in bulk crystals, placed in the middle of such stacks' channels, HSE06 gave a value for 43, and was 0.13 eV off on average (7% of the gap). That missed our marks, but beat predicting no change between like cases. Against 24 measured levels of transition metals placed likewise, HSE06 was 0.18 eV off on average (13% of the gap). That passed our check. Against 9 measured levels in insulators, which are less surely assigned, HSE06 gave a value for 7, and was 0.54 eV off on average (8% of the insulator's calculated gap), mostly too low. That missed our marks, but beat predicting no change between like cases. Against 36 measured valence offsets at insulators, HSE06 was 0.73 eV off on average (36% of their size), mostly too low. That missed our marks, but beat predicting no change between like cases. HSE06's isotropic hyperfine couplings were a median of 22% from 9 measured ones. That missed our marks, but beat predicting no change between like cases. For SiO₂ on Si(001) (model 3), the HSE06 barrier for holes from Si into amorphous SiO₂, as a mean over its interfaces, is 0.69 eV (15%) under the median of 4 laboratories' measurements. For SiO₂ on Si(001) (model 3), the HSE06 barrier for electrons from the valence edge of Si into amorphous SiO₂, as a mean over its interfaces, is 0.55 eV (13%) under the median of 2 laboratories' measurements. On SiO₂ on Si(001) (model 3): The disorder of so small a cell leaves a built-in field of about 0.5 V/nm in the film, in HSE06, which shifts its levels with depth."}, {"for": ["25%: a vacancy of O, with Si₀.₇₅Ge₀.₂₅"], "about": "Plane-wave PAW DFT, with waves that fade out about a cutoff of 510 eV and end at 561, the one k-point (¼, ¼, ¼) and 0.01 eV of Gaussian smearing. The meta-GGA r²SCAN and the screened hybrid HSE06 each relaxed all the atoms, at a fixed lattice. The learned potential PET-MAD proposed the forms. Each defect is in its lowest held charge, and a group such as OH is whole unless a note says otherwise. A layer's band edges are calculated apart, in the same functional on a k-mesh, and lined up by the potential at its inner atoms. They are the bulk material's, and lack a thin layer's confinement, though a monolayer's are those of the lone sheet. A crystal's have r²SCAN's shift from spin–orbit coupling, which nothing else has, and a glass's lie in the tails of its bands. Against 10 measured activation energies of H₂'s reaction with dangling bonds and of the H's loss, with zero-point terms, HSE06 was 0.35 eV off on average (16% of their size). That missed our marks, but beat predicting no change between like cases. The others' mean misses were: HISS 0.36 eV (17%), r²SCAN 0.39 eV (18%). At the Si and Ge of a channel, its barriers counted from H₂ in the gas were on average 0.33 eV too low (21%), and its energies to free an H atom 0.48 eV too high (18%). Some of the measured barriers count from H₂ dissolved in the oxide, which could move that first error by 0.1 eV (6%) either way. Those are all in Si, SiGe, SiC or SiO₂, and no other material's, passivant's or step's energy was checked. r²SCAN's anharmonic X–H stretches were on average 2.6% from 12 measured ones, some of them on free surfaces. That failed our check, as it did no better between like cases than predicting no change. Against 10 measured levels of dangling bonds at Si and SiC under SiO₂, HSE06 was 0.58 eV off on average (28% of the gap). That failed our check, as it did no better between like cases than predicting no change. On Si its +1/0 levels were on average 0.31 eV too low (28%), and its 0/−1 levels 0.13 eV too high (12%). On SiC those of a C adatom over a second-layer C, which may not be the measured centre, were 2.01 eV too high (62%). Against 46 measured levels of main-group defects in bulk crystals, placed in the middle of such stacks' channels, HSE06 gave a value for 43, and was 0.13 eV off on average (7% of the gap). That missed our marks, but beat predicting no change between like cases. Against 24 measured levels of transition metals placed likewise, HSE06 was 0.18 eV off on average (13% of the gap). That passed our check. Against 9 measured levels in insulators, which are less surely assigned, HSE06 gave a value for 7, and was 0.54 eV off on average (8% of the insulator's calculated gap), mostly too low. That missed our marks, but beat predicting no change between like cases. Against 36 measured valence offsets at insulators, HSE06 was 0.73 eV off on average (36% of their size), mostly too low. That missed our marks, but beat predicting no change between like cases. HSE06's isotropic hyperfine couplings were a median of 22% from 9 measured ones. That missed our marks, but beat predicting no change between like cases. On SiO₂ on strained Si₀.₇₅Ge₀.₂₅(001): The disorder of so small a cell leaves a built-in field of about 0.5 V/nm in the film, in HSE06, which shifts its levels with depth. The alloy's order has two planes of pure Si and two of half Ge in turn, which a trend with depth will follow. The three planes beside interface 2 have no Ge."}], "members": [{"member": "0%: a vacancy of O, with Si", "note": "In HSE06's charge 0 the passivant has left the defect's own atoms, and bonds to Si125. In HSE06's charge −1 the passivant has left the defect's own atoms, and bonds to Si125. With the passivant: In HSE06's charge 0 and −1 the defect's rebonding has left Si103 short of a bond, about 4 Å away and 0.9 Å into the Si from interface 1, Si(001) under SiO₂. In charge 0 an unpaired electron is centred there. A carrier on such an atom counts as staying at the defect, but the place given and the model of the images don't follow it there. ", "HSE06": -3.66, "HISS": -3.98, "r²SCAN": -3.9}, {"member": "25%: a vacancy of O, with Si₀.₇₅Ge₀.₂₅", "note": "At mid-gap HSE06 has the charge 0 when bare, and +1 with the passivant.", "HSE06": -3.33, "HISS": -3.71, "r²SCAN": -3.47}], "agreement": {"margin": 0.05, "all methods": {"on_each_member's_sign": {"agree": 2, "disagree": 0}, "on_each_pair's_order": {"agree": 1, "disagree": 0}}, "HISS against HSE06": {"on_each_member's_sign": {"agree": 2, "disagree": 0}, "on_each_pair's_order": {"agree": 1, "disagree": 0}, "mean_difference": -0.35, "mean_absolute_difference_as_percent_of_the_mean_size": 10.0, "mean_absolute_difference_in_changes_between_members_as_percent_of_their_mean_size": 18.2}, "r²SCAN against HSE06": {"on_each_member's_sign": {"agree": 2, "disagree": 0}, "on_each_pair's_order": {"agree": 1, "disagree": 0}, "mean_difference": -0.19, "mean_absolute_difference_as_percent_of_the_mean_size": 5.4, "mean_absolute_difference_in_changes_between_members_as_percent_of_their_mean_size": 30.3}}}, {"quantity": "the level +1/0 with the passivant, in eV over the valence edge of the material that each member names", "methods_and_checks": [{"for": ["0%: a vacancy of O, with Si"], "about": "Plane-wave PAW DFT, with waves that fade out about a cutoff of 510 eV and end at 561, the one k-point (¼, ¼, ¼) and 0.01 eV of Gaussian smearing. The meta-GGA r²SCAN and the screened hybrid HSE06 each relaxed all the atoms, at a fixed lattice. The learned potential PET-MAD proposed the forms. Each defect is in its lowest held charge, and a group such as OH is whole unless a note says otherwise. A layer's band edges are calculated apart, in the same functional on a k-mesh, and lined up by the potential at its inner atoms. They are the bulk material's, and lack a thin layer's confinement, though a monolayer's are those of the lone sheet. A crystal's have r²SCAN's shift from spin–orbit coupling, which nothing else has, and a glass's lie in the tails of its bands. Against 10 measured activation energies of H₂'s reaction with dangling bonds and of the H's loss, with zero-point terms, HSE06 was 0.35 eV off on average (16% of their size). That missed our marks, but beat predicting no change between like cases. The others' mean misses were: HISS 0.36 eV (17%), r²SCAN 0.39 eV (18%). At the Si and Ge of a channel, its barriers counted from H₂ in the gas were on average 0.33 eV too low (21%), and its energies to free an H atom 0.48 eV too high (18%). Some of the measured barriers count from H₂ dissolved in the oxide, which could move that first error by 0.1 eV (6%) either way. Those are all in Si, SiGe, SiC or SiO₂, and no other material's, passivant's or step's energy was checked. r²SCAN's anharmonic X–H stretches were on average 2.6% from 12 measured ones, some of them on free surfaces. That failed our check, as it did no better between like cases than predicting no change. Against 10 measured levels of dangling bonds at Si and SiC under SiO₂, HSE06 was 0.58 eV off on average (28% of the gap). That failed our check, as it did no better between like cases than predicting no change. On Si its +1/0 levels were on average 0.31 eV too low (28%), and its 0/−1 levels 0.13 eV too high (12%). On SiC those of a C adatom over a second-layer C, which may not be the measured centre, were 2.01 eV too high (62%). Against 46 measured levels of main-group defects in bulk crystals, placed in the middle of such stacks' channels, HSE06 gave a value for 43, and was 0.13 eV off on average (7% of the gap). That missed our marks, but beat predicting no change between like cases. Against 24 measured levels of transition metals placed likewise, HSE06 was 0.18 eV off on average (13% of the gap). That passed our check. Against 9 measured levels in insulators, which are less surely assigned, HSE06 gave a value for 7, and was 0.54 eV off on average (8% of the insulator's calculated gap), mostly too low. That missed our marks, but beat predicting no change between like cases. Against 36 measured valence offsets at insulators, HSE06 was 0.73 eV off on average (36% of their size), mostly too low. That missed our marks, but beat predicting no change between like cases. HSE06's isotropic hyperfine couplings were a median of 22% from 9 measured ones. That missed our marks, but beat predicting no change between like cases. For SiO₂ on Si(001) (model 3), the HSE06 barrier for holes from Si into amorphous SiO₂, as a mean over its interfaces, is 0.69 eV (15%) under the median of 4 laboratories' measurements. For SiO₂ on Si(001) (model 3), the HSE06 barrier for electrons from the valence edge of Si into amorphous SiO₂, as a mean over its interfaces, is 0.55 eV (13%) under the median of 2 laboratories' measurements. On SiO₂ on Si(001) (model 3): The disorder of so small a cell leaves a built-in field of about 0.5 V/nm in the film, in HSE06, which shifts its levels with depth."}, {"for": ["25%: a vacancy of O, with Si₀.₇₅Ge₀.₂₅"], "about": "Plane-wave PAW DFT, with waves that fade out about a cutoff of 510 eV and end at 561, the one k-point (¼, ¼, ¼) and 0.01 eV of Gaussian smearing. The meta-GGA r²SCAN and the screened hybrid HSE06 each relaxed all the atoms, at a fixed lattice. The learned potential PET-MAD proposed the forms. Each defect is in its lowest held charge, and a group such as OH is whole unless a note says otherwise. A layer's band edges are calculated apart, in the same functional on a k-mesh, and lined up by the potential at its inner atoms. They are the bulk material's, and lack a thin layer's confinement, though a monolayer's are those of the lone sheet. A crystal's have r²SCAN's shift from spin–orbit coupling, which nothing else has, and a glass's lie in the tails of its bands. Against 10 measured activation energies of H₂'s reaction with dangling bonds and of the H's loss, with zero-point terms, HSE06 was 0.35 eV off on average (16% of their size). That missed our marks, but beat predicting no change between like cases. The others' mean misses were: HISS 0.36 eV (17%), r²SCAN 0.39 eV (18%). At the Si and Ge of a channel, its barriers counted from H₂ in the gas were on average 0.33 eV too low (21%), and its energies to free an H atom 0.48 eV too high (18%). Some of the measured barriers count from H₂ dissolved in the oxide, which could move that first error by 0.1 eV (6%) either way. Those are all in Si, SiGe, SiC or SiO₂, and no other material's, passivant's or step's energy was checked. r²SCAN's anharmonic X–H stretches were on average 2.6% from 12 measured ones, some of them on free surfaces. That failed our check, as it did no better between like cases than predicting no change. Against 10 measured levels of dangling bonds at Si and SiC under SiO₂, HSE06 was 0.58 eV off on average (28% of the gap). That failed our check, as it did no better between like cases than predicting no change. On Si its +1/0 levels were on average 0.31 eV too low (28%), and its 0/−1 levels 0.13 eV too high (12%). On SiC those of a C adatom over a second-layer C, which may not be the measured centre, were 2.01 eV too high (62%). Against 46 measured levels of main-group defects in bulk crystals, placed in the middle of such stacks' channels, HSE06 gave a value for 43, and was 0.13 eV off on average (7% of the gap). That missed our marks, but beat predicting no change between like cases. Against 24 measured levels of transition metals placed likewise, HSE06 was 0.18 eV off on average (13% of the gap). That passed our check. Against 9 measured levels in insulators, which are less surely assigned, HSE06 gave a value for 7, and was 0.54 eV off on average (8% of the insulator's calculated gap), mostly too low. That missed our marks, but beat predicting no change between like cases. Against 36 measured valence offsets at insulators, HSE06 was 0.73 eV off on average (36% of their size), mostly too low. That missed our marks, but beat predicting no change between like cases. HSE06's isotropic hyperfine couplings were a median of 22% from 9 measured ones. That missed our marks, but beat predicting no change between like cases. On SiO₂ on strained Si₀.₇₅Ge₀.₂₅(001): The disorder of so small a cell leaves a built-in field of about 0.5 V/nm in the film, in HSE06, which shifts its levels with depth. The alloy's order has two planes of pure Si and two of half Ge in turn, which a trend with depth will follow. The three planes beside interface 2 have no Ge."}], "members": [{"member": "0%: a vacancy of O, with Si", "note": "In HSE06's charge 0 the passivant has left the defect's own atoms, and bonds to Si125. In HSE06's charge −1 the passivant has left the defect's own atoms, and bonds to Si125. With the passivant: In HSE06's charge 0 and −1 the defect's rebonding has left Si103 short of a bond, about 4 Å away and 0.9 Å into the Si from interface 1, Si(001) under SiO₂. In charge 0 an unpaired electron is centred there. A carrier on such an atom counts as staying at the defect, but the place given and the model of the images don't follow it there. ", "HSE06": 0.45, "HISS": 0.66, "TASK": -0.17, "r²SCAN": 0.13}, {"member": "25%: a vacancy of O, with Si₀.₇₅Ge₀.₂₅", "HSE06": 0.61, "HISS": 0.81, "TASK": 0.19, "r²SCAN": 0.23}], "agreement": {"margin": 0.05, "HISS against HSE06": {"on_each_member's_sign": {"agree": 2, "disagree": 0}, "on_each_pair's_order": {"agree": 1, "disagree": 0}, "mean_difference": 0.205, "mean_absolute_difference_as_percent_of_the_mean_size": 38.7, "mean_absolute_difference_in_changes_between_members_as_percent_of_their_mean_size": 6.2}, "TASK against HSE06": {"on_each_member's_sign": {"agree": 1, "disagree": 1}, "on_each_pair's_order": {"agree": 1, "disagree": 0}, "mean_difference": -0.52, "mean_absolute_difference_as_percent_of_the_mean_size": 98.1, "mean_absolute_difference_in_changes_between_members_as_percent_of_their_mean_size": 125.0}, "r²SCAN against HSE06": {"on_each_member's_sign": {"agree": 2, "disagree": 0}, "on_each_pair's_order": {"agree": 1, "disagree": 0}, "mean_difference": -0.35, "mean_absolute_difference_as_percent_of_the_mean_size": 66.0, "mean_absolute_difference_in_changes_between_members_as_percent_of_their_mean_size": 37.5}}}, {"quantity": "the level 0/−1 with the passivant, in eV over the valence edge of the material that each member names", "methods_and_checks": [{"for": ["0%: a vacancy of O, with Si"], "about": "Plane-wave PAW DFT, with waves that fade out about a cutoff of 510 eV and end at 561, the one k-point (¼, ¼, ¼) and 0.01 eV of Gaussian smearing. The meta-GGA r²SCAN and the screened hybrid HSE06 each relaxed all the atoms, at a fixed lattice. The learned potential PET-MAD proposed the forms. Each defect is in its lowest held charge, and a group such as OH is whole unless a note says otherwise. A layer's band edges are calculated apart, in the same functional on a k-mesh, and lined up by the potential at its inner atoms. They are the bulk material's, and lack a thin layer's confinement, though a monolayer's are those of the lone sheet. A crystal's have r²SCAN's shift from spin–orbit coupling, which nothing else has, and a glass's lie in the tails of its bands. Against 10 measured activation energies of H₂'s reaction with dangling bonds and of the H's loss, with zero-point terms, HSE06 was 0.35 eV off on average (16% of their size). That missed our marks, but beat predicting no change between like cases. The others' mean misses were: HISS 0.36 eV (17%), r²SCAN 0.39 eV (18%). At the Si and Ge of a channel, its barriers counted from H₂ in the gas were on average 0.33 eV too low (21%), and its energies to free an H atom 0.48 eV too high (18%). Some of the measured barriers count from H₂ dissolved in the oxide, which could move that first error by 0.1 eV (6%) either way. Those are all in Si, SiGe, SiC or SiO₂, and no other material's, passivant's or step's energy was checked. r²SCAN's anharmonic X–H stretches were on average 2.6% from 12 measured ones, some of them on free surfaces. That failed our check, as it did no better between like cases than predicting no change. Against 10 measured levels of dangling bonds at Si and SiC under SiO₂, HSE06 was 0.58 eV off on average (28% of the gap). That failed our check, as it did no better between like cases than predicting no change. On Si its +1/0 levels were on average 0.31 eV too low (28%), and its 0/−1 levels 0.13 eV too high (12%). On SiC those of a C adatom over a second-layer C, which may not be the measured centre, were 2.01 eV too high (62%). Against 46 measured levels of main-group defects in bulk crystals, placed in the middle of such stacks' channels, HSE06 gave a value for 43, and was 0.13 eV off on average (7% of the gap). That missed our marks, but beat predicting no change between like cases. Against 24 measured levels of transition metals placed likewise, HSE06 was 0.18 eV off on average (13% of the gap). That passed our check. Against 9 measured levels in insulators, which are less surely assigned, HSE06 gave a value for 7, and was 0.54 eV off on average (8% of the insulator's calculated gap), mostly too low. That missed our marks, but beat predicting no change between like cases. Against 36 measured valence offsets at insulators, HSE06 was 0.73 eV off on average (36% of their size), mostly too low. That missed our marks, but beat predicting no change between like cases. HSE06's isotropic hyperfine couplings were a median of 22% from 9 measured ones. That missed our marks, but beat predicting no change between like cases. For SiO₂ on Si(001) (model 3), the HSE06 barrier for holes from Si into amorphous SiO₂, as a mean over its interfaces, is 0.69 eV (15%) under the median of 4 laboratories' measurements. For SiO₂ on Si(001) (model 3), the HSE06 barrier for electrons from the valence edge of Si into amorphous SiO₂, as a mean over its interfaces, is 0.55 eV (13%) under the median of 2 laboratories' measurements. On SiO₂ on Si(001) (model 3): The disorder of so small a cell leaves a built-in field of about 0.5 V/nm in the film, in HSE06, which shifts its levels with depth."}, {"for": ["25%: a vacancy of O, with Si₀.₇₅Ge₀.₂₅"], "about": "Plane-wave PAW DFT, with waves that fade out about a cutoff of 510 eV and end at 561, the one k-point (¼, ¼, ¼) and 0.01 eV of Gaussian smearing. The meta-GGA r²SCAN and the screened hybrid HSE06 each relaxed all the atoms, at a fixed lattice. The learned potential PET-MAD proposed the forms. Each defect is in its lowest held charge, and a group such as OH is whole unless a note says otherwise. A layer's band edges are calculated apart, in the same functional on a k-mesh, and lined up by the potential at its inner atoms. They are the bulk material's, and lack a thin layer's confinement, though a monolayer's are those of the lone sheet. A crystal's have r²SCAN's shift from spin–orbit coupling, which nothing else has, and a glass's lie in the tails of its bands. Against 10 measured activation energies of H₂'s reaction with dangling bonds and of the H's loss, with zero-point terms, HSE06 was 0.35 eV off on average (16% of their size). That missed our marks, but beat predicting no change between like cases. The others' mean misses were: HISS 0.36 eV (17%), r²SCAN 0.39 eV (18%). At the Si and Ge of a channel, its barriers counted from H₂ in the gas were on average 0.33 eV too low (21%), and its energies to free an H atom 0.48 eV too high (18%). Some of the measured barriers count from H₂ dissolved in the oxide, which could move that first error by 0.1 eV (6%) either way. Those are all in Si, SiGe, SiC or SiO₂, and no other material's, passivant's or step's energy was checked. r²SCAN's anharmonic X–H stretches were on average 2.6% from 12 measured ones, some of them on free surfaces. That failed our check, as it did no better between like cases than predicting no change. Against 10 measured levels of dangling bonds at Si and SiC under SiO₂, HSE06 was 0.58 eV off on average (28% of the gap). That failed our check, as it did no better between like cases than predicting no change. On Si its +1/0 levels were on average 0.31 eV too low (28%), and its 0/−1 levels 0.13 eV too high (12%). On SiC those of a C adatom over a second-layer C, which may not be the measured centre, were 2.01 eV too high (62%). Against 46 measured levels of main-group defects in bulk crystals, placed in the middle of such stacks' channels, HSE06 gave a value for 43, and was 0.13 eV off on average (7% of the gap). That missed our marks, but beat predicting no change between like cases. Against 24 measured levels of transition metals placed likewise, HSE06 was 0.18 eV off on average (13% of the gap). That passed our check. Against 9 measured levels in insulators, which are less surely assigned, HSE06 gave a value for 7, and was 0.54 eV off on average (8% of the insulator's calculated gap), mostly too low. That missed our marks, but beat predicting no change between like cases. Against 36 measured valence offsets at insulators, HSE06 was 0.73 eV off on average (36% of their size), mostly too low. That missed our marks, but beat predicting no change between like cases. HSE06's isotropic hyperfine couplings were a median of 22% from 9 measured ones. That missed our marks, but beat predicting no change between like cases. On SiO₂ on strained Si₀.₇₅Ge₀.₂₅(001): The disorder of so small a cell leaves a built-in field of about 0.5 V/nm in the film, in HSE06, which shifts its levels with depth. The alloy's order has two planes of pure Si and two of half Ge in turn, which a trend with depth will follow. The three planes beside interface 2 have no Ge."}], "members": [{"member": "0%: a vacancy of O, with Si", "note": "In HSE06's charge 0 the passivant has left the defect's own atoms, and bonds to Si125. In HSE06's charge −1 the passivant has left the defect's own atoms, and bonds to Si125. With the passivant: In HSE06's charge 0 and −1 the defect's rebonding has left Si103 short of a bond, about 4 Å away and 0.9 Å into the Si from interface 1, Si(001) under SiO₂. In charge 0 an unpaired electron is centred there. A carrier on such an atom counts as staying at the defect, but the place given and the model of the images don't follow it there. ", "HSE06": 1.09, "HISS": 1.42, "TASK": 0.9, "r²SCAN": 0.83}, {"member": "25%: a vacancy of O, with Si₀.₇₅Ge₀.₂₅", "HSE06": 0.92, "HISS": 1.26, "TASK": 0.83, "r²SCAN": 0.67}], "agreement": {"margin": 0.05, "HISS against HSE06": {"on_each_member's_sign": {"agree": 2, "disagree": 0}, "on_each_pair's_order": {"agree": 1, "disagree": 0}, "mean_difference": 0.335, "mean_absolute_difference_as_percent_of_the_mean_size": 33.3, "mean_absolute_difference_in_changes_between_members_as_percent_of_their_mean_size": 5.9}, "TASK against HSE06": {"on_each_member's_sign": {"agree": 2, "disagree": 0}, "on_each_pair's_order": {"agree": 1, "disagree": 0}, "mean_difference": -0.14, "mean_absolute_difference_as_percent_of_the_mean_size": 13.9, "mean_absolute_difference_in_changes_between_members_as_percent_of_their_mean_size": 58.8}, "r²SCAN against HSE06": {"on_each_member's_sign": {"agree": 2, "disagree": 0}, "on_each_pair's_order": {"agree": 1, "disagree": 0}, "mean_difference": -0.255, "mean_absolute_difference_as_percent_of_the_mean_size": 25.4, "mean_absolute_difference_in_changes_between_members_as_percent_of_their_mean_size": 5.9}}}]}